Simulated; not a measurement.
{"formula": "AlP3O9", "space_group": "P2_1/c", "property": "relaxed structure and formation energy", "method": {"name": "r²SCAN", "program": "dft", "known_error": "On oxides and halides in our tests, it missed measured formation enthalpies by 0.07 eV per atom and volumes by 1% on average. Its competing phases and elements may have used any of our builds. Put on one zero, their energies agreed within 0.13 meV per atom in nine of ten, but about one magnetic run in fifty ended in another state."}, "notes": ["A learned potential took the relaxation's first steps, and DFT finished it. No distortion of lower symmetry was looked for, except any that an order of spins or orbitals brings, so the crystal may be unstable against one.", "The hull is built from a list of measured and predicted phases of these elements, in the same method. Most of those were relaxed by a learned potential and then loosely by DFT, which in a few left the potential's cell as it was.", "A label such as P1 counts that element's sites, in the structure's order.", "The formation energy is relative to fcc Al, black P (measured enthalpies usually start from red P or else from white P, which lies higher) and O₂ molecules.", "The gap in r²SCAN is typically 20 to 30% too narrow, by our tests."], "structure": {"cell": {"a": 6.108, "b": 15.115, "c": 8.218, "beta": 105.13}, "sites": [["Al", "4e", 0.1149, 0.1381, 0.3768], ["P", "4e", 0.1451, 0.0443, 0.718], ["P", "4e", 0.2013, 0.1627, 0.017], ["P", "4e", 0.4154, 0.6128, 0.2096], ["O", "4e", 0.0548, 0.0151, 0.3395], ["O", "4e", 0.0655, 0.1542, 0.142], ["O", "4e", 0.1497, 0.0764, 0.9024], ["O", "4e", 0.1652, 0.1216, 0.6111], ["O", "4e", 0.1746, 0.2416, 0.9076], ["O", "4e", 0.1945, 0.6581, 0.1447], ["O", "4e", 0.3743, 0.5121, 0.2536], ["O", "4e", 0.4226, 0.1148, 0.3972], ["O", "4e", 0.4656, 0.1523, 0.1084]], "relaxed_in": "r²SCAN", "before_relaxation": {"source": "a measured one from the Crystallography Open Database", "space_group": "P2_1/c", "cell": {"a": 6.093, "b": 15.068, "c": 8.202, "beta": 105.17}, "sites": [["Al", "4e", 0.1155, 0.1383, 0.3769], ["P", "4e", 0.1453, 0.0443, 0.7187], ["P", "4e", 0.2015, 0.1626, 0.0171], ["P", "4e", 0.415, 0.613, 0.2094], ["O", "4e", 0.0552, 0.015, 0.3392], ["O", "4e", 0.0656, 0.1545, 0.1415], ["O", "4e", 0.1509, 0.076, 0.9033], ["O", "4e", 0.1653, 0.1216, 0.6117], ["O", "4e", 0.1755, 0.2415, 0.908], ["O", "4e", 0.1949, 0.6586, 0.1454], ["O", "4e", 0.3737, 0.5123, 0.2539], ["O", "4e", 0.4234, 0.1148, 0.3974], ["O", "4e", 0.4653, 0.1522, 0.1085]]}}, "values": {"formation_energy_eV_per_atom": -2.554, "energy_above_hull_meV_per_atom": 0, "cohesive_energy_eV_per_atom": 5.58, "band_gap_eV": 6.8, "gap_is_direct": false, "least_direct_gap_eV": 6.82, "density_g_per_cm3": 2.39, "volume_Å3_per_atom": 14.08, "magnetic_order": "none", "dimensions_of_bonding": 3, "is_polar": false, "nearest_neighbours_Å": {"P–O": 1.48, "Al–O": 1.86}, "neighbours": {"Al": "6 O at 1.86 to 1.90 Å [AlO₆ octahedron]", "P1, P2 and P3": "4 O at 1.48 to 1.60 Å", "O1, O2, O4, O5, O6 and O8": "1 P at 1.48 to 1.49 Å and 1 Al at 1.86 to 1.90 Å (P–O–Al 134 to 149°)", "O3, O7 and O9": "2 P at 1.58 to 1.60 Å (129 to 140° apart)"}, "lowest_mixture_of_other_formulas": [{"formula": "P2O5", "space_group": "Pnma", "share_of_atoms": 0.538, "formation_energy_eV_per_atom": -2.118, "structure_is_from": "the Materials Project"}, {"formula": "AlPO4", "space_group": "P3_221", "share_of_atoms": 0.462, "formation_energy_eV_per_atom": -2.86, "structure_is_from": "the Materials Project"}], "energy_above_that_mixture_meV_per_atom": -93}, "measured": ["Measured at an unlisted temperature: a = 6.093 Å, b = 15.068 Å, c = 8.202 Å and β = 105.17° (Oudahmane et al., Acta Crystallographica E, 2010; COD 2225399). The relaxed volume is 0.8% larger. In the measured cell, the relaxed fractional coordinates put every atom within 0.02 Å of its measured place.", "Measured on Al(PO3)3 (phase not stated): density 2.78 g/cm³ (298 K).", "Measured on Al(PO3)3 (phase not stated): density 2.779 g/cm³ (298 K, tetragonal).", "Measured on Al(PO3)3 (tetragonal): density 2.78 g/cm³.", "Measured: volume 13.98 Å³/atom (296 K, diffraction)."], "notes_on_the_results": {"notes": ["Its formula gives only the ratio of its atoms. Judged by their distances, some form P6O18 groups.", "Through its 6 O, Al shares corners with 6 P. Through its 4 O, each P shares corners with 2 Al and 2 P (P–O–P 129 to 140°).", "Another structure of this formula, in space group I-43d, lies 5 meV per atom above the crystal, which counts as a tie, and its volume is about 11% smaller.", "The relaxed crystal is itself among the listed phases, one from the Materials Project, and the Materials Project or the COD lists a sample in its space group.", "No moments survive from a start with parallel spins.", "The band gap is indirect, from a point near k = (0.14, 0, 0.2) to Γ. At their nearest, the two edges' k-points lie 0.25 Å⁻¹ apart. The least direct gap lies at Γ. Here k is in the reciprocal axes of the conventional cell."]}, "run_times": {"relaxation_and_ground_state": ["The learned potential PET-MAD, first guess at the structure, which DFT may not use (52 atoms): 17 s on 4 vCPUs (AMD EPYC).", "r²SCAN single point, 2 runs (52 atoms): 13 s (12 k-points, spin-polarised) and 21 s (60 k-points) on 16 vCPUs (AMD EPYC).", "r²SCAN relaxation (52 atoms, 12 k-points, 4 steps): 8 s on 16 vCPUs (AMD EPYC).", "r²SCAN single point with band energies, 3 runs (52 atoms, 12 k-points): from 9 s (bands at 10 k-points) to 28 s (bands at 49 k-points) on 16 vCPUs (AMD EPYC), summing to 50 s.", "Together these used 26 vCPU-minutes."]}}